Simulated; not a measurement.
{"property": "capture of carriers at a defect's level", "host": "rutile SnO₂", "formula": "SnO2", "space_group": "P4_2/mnm", "defect": "C on a site of O", "symbol": "C_O", "level": "(0/-1)", "series": ["Capture at the levels of C_O in rutile SnO₂", "Capture at the (0/-1) level of C_O in rutile SnO₂, alone and with a neighbouring defect", "Capture at the (0/-1) level of defects on a site of O in rutile SnO₂", "Capture at the (0/-1) level of C on an anion's site, in several hosts"], "method": "Every value is calculated by DFT, and not measured, in our plane-wave PAW DFT code. Each is under its method's name: the screened hybrid HSE06; DD-r²SCAN, which is r²SCAN with a share of 1/ε∞ = 0.243 of unscreened exact exchange; the middle-range hybrid HISS; or plain r²SCAN, whose gap is too narrow. The cell has 120 sites, on r²SCAN's lattice, with one mean-value k-point and smooth cutoffs centred on 510 eV (HSE06 and HISS) and 540 eV (DD-r²SCAN and r²SCAN). Each charge's start came from a search of many sites, shapes and spins in r²SCAN and HSE06, on an earlier build. HSE06 relaxed those starts. To find two states that a downhill path joins, one charge's structure is then given the other charge and relaxed. Each method relaxed both states at those spins, and followed each along the line through the minima, with closed shells kept unpolarised. Lower electronic states were searched for at both minima's structures, and not at the other points. The points take a looser SCF tolerance than the default, which moved a test's energy by under 0.2 meV. Where the carrier leaves its orbital on the defect, the difference of the two curves is extended as a straight line. Levels have Kumagai and Oba's correction (Phys. Rev. B 89, 195205), and count from that method's own band edges. The ions beyond the cell are added, as a second vibration that a point charge displaces, to the relaxation energies, Huang–Rhys factors, light, barriers and cross-sections. Cross-sections follow Alkauskas, Yan and Van de Walle (Phys. Rev. B 90, 075202), on each method's anharmonic curves. All take HSE06's electron–phonon coupling with the bands within 26 meV of the edge, uncorrected for the cell's charge, and a point charge's Sommerfeld factor at HSE06's harmonic mean mass. That analysis is by our own code. There is no spin–orbit coupling, dispersion term, vibrational entropy or narrowing of the gap by vibrations.", "lab_check": {"result": "This kind missed most of the marks that were set before it was compared with measurements. Only its levels passed. The figures are HSE06's, mostly for Si, Ge and GaN, and no gate oxide or silicon nitride was checked.", "levels": "Passed in HSE06 and DD-r²SCAN, and missed in the other two. 55 of 57 were found, and missed by 0.13 eV on average (10% of the gap), and by up to 0.67. DD-r²SCAN's missed by 0.13, HISS's by 0.18 and r²SCAN's by 0.28. Differences within a host missed by 0.14 eV, which is 90% of their mean size, though those over 0.2 eV had the right sign in 93% of pairs. The only three in oxides (Ga₂O₃ and ZnO) were all about 0.4 eV too shallow (34 to 71% of their depth). HSE06's gaps of GaN and AlN are 8% too narrow, and the other hybrids' 5 to 16% too wide. Oxides' gaps may be further off.", "relaxation_energies": "Missed. 20 were too large by 0.17 eV on average (53% of the measured mean), as an offset and not a factor, and the other hybrids' were larger still. In GaN about 0.07 eV of that comes from how the measured ones are defined. Changes within a host were good to 28%, and those over 0.1 eV had the right sign in 96% of pairs. Ten phonon energies were 37% too low, largely as they leave out the ions beyond the cell.", "light": "Missed. All 16 energies were too low, by 0.45 eV on average (17%; DD-r²SCAN's missed by 12% and HISS's by 11%) and by up to 1.3 in ZnO, though changes over 0.2 eV within a host all had the right sign. Ten widths in GaN were within 11% on average, but their order was unreliable.", "cross_sections": "Missed badly. 30 of 44 got a value. The 16 that release under three times their relaxation energy were off by a median factor of 10, and by up to 10⁵. The other 14 were off by a median factor of about 6,000, and by up to 10¹⁰ or more, nearly all too low, as were all 7 at attractive centres.", "barriers": "Missed. The cross-sections' own had a value for only 11, which missed by 0.02 eV on average, or as much as their size. Of the 16 classical barriers on the curves, 8 were under 0.1 eV, and the rest were 0.12 to 2.3 eV. So a high barrier or a small cross-section here doesn't show that the real capture is slow."}, "known_error": "A random sample, of 69 levels of 25 defects, was repeated in HSE06 in a cell about twice as large, at one k-point. In gaps over 2 eV the levels moved by 0.3% of the gap on average, the relaxation energies by 1.5% of their mean and the barriers by 5% of theirs. In narrower gaps those were 1.3%, 7% and 27%, the last mostly in a few cases. Cross-sections typically moved under twofold, but at worst by over 10⁵ (in Ge). By the later, fuller set of those repeats, about one in nine distances between the minima, and one in seven Huang–Rhys factors, moved by 10% or more. Searching 26 crossings in all coordinates changed their barriers by about 20% of their mean, and lowered 5 by over 0.1 eV. In a small cell, VASP's HSE06 repeated 172 sums of the two relaxation energies to 0.3% of their mean in the wider gaps, and to 0.5% in the narrower. In one more it ended in another electronic state, and was 55% higher. A barrier that rests on an extended curve is rough. Searching 61 defects again, with three times the random moves, found a lower state at 7 of their 183 stable charges (4%).", "definitions": "Q is the mass-weighted distance along the straight line from the higher charge's minimum (x = 0) to the lower's (x = 1). A charge's relaxation energy is its energy at the other's structure above its own minimum. Its phonon energy is from the cell's curvature along Q about that minimum, and its Huang–Rhys factor counts the phonons in its relaxation. A barrier on the curves is the least classical energy at which the two states meet, with the carrier at its band's edge. Tunnelling or a crossing off the line can make a real activation energy far lower, and a repulsive centre's field adds to it. Marcus's is (released − λ)²/4λ, for the mean relaxation energy λ, where the two are within twofold. A capture is inverted if it releases more than the final charge's relaxation energy. Light's energies are vertical ones, between the level and that band's edge. They're given where they lie in the gap and both charges keep the carrier on the defect, and don't show that it glows. A width is at half height, for a Gaussian. It takes one vibration along the line for all those in the cell, and so is narrower than they would give wherever soft and stiff ones both take part. A cross-section is for direct capture by many phonons alone, into one final structure, and is the coefficient over √(3kT/m), with the density-of-states mass. It leaves out capture through excited or hydrogen-like states, other vibrations, Auger capture and light, so a real one can be far larger. The carrier is taken to be in its band, though many oxides trap holes by themselves. A host's atom between the sites, with an empty site beside it, has sometimes just swung aside by about 1 Å, with its bonds whole. A small v is a vacancy.", "notes_with_values_in_HSE06_unless_they_name_another_method": ["Some of these results are doubtful; see the notes after them."], "band_gap_eV": {"HSE06": 2.86, "DD-r²SCAN": 3.99, "HISS": 4.05, "r²SCAN": 1.78}, "level_above_valence_band_eV": {"HSE06": 2.1, "DD-r²SCAN": 2.58, "HISS": 2.76, "r²SCAN": 1.2}, "distance_between_the_minima_u½Å": {"HSE06": 1.97, "DD-r²SCAN": 1.98, "HISS": 2.02, "r²SCAN": 1.86}, "longest_move_of_an_atom_Å": {"HSE06": 0.09, "DD-r²SCAN": 0.09, "HISS": 0.09, "r²SCAN": 0.08}, "part_of_each_relaxation_energy_from_ions_beyond_the_cell_eV": 0.28, "states": [{"charge": 0, "net_spin_μB": 0, "structure_in_HSE06": "One C lies on a 3-fold site of O, with 3 Sn at 2.14 to 2.16 Å and 1 O at 2.72 Å.", "relaxation_energy_eV": {"HSE06": 0.81, "DD-r²SCAN": 0.86, "HISS": 0.91, "r²SCAN": 0.71}, "phonon_energy_meV": {"HSE06": 33, "DD-r²SCAN": 35, "HISS": 35, "r²SCAN": 32}, "Huang_Rhys_factor": {"HSE06": 20.0, "DD-r²SCAN": 20.0, "HISS": 21.0, "r²SCAN": 17.0}}, {"charge": -1, "net_spin_μB": 1, "structure_in_HSE06": "One C lies on a 3-fold site of O, with 3 Sn at 2.06 to 2.08 Å.", "relaxation_energy_eV": {"HSE06": 0.83, "DD-r²SCAN": 0.87, "HISS": 0.91, "r²SCAN": 0.74}, "phonon_energy_meV": {"HSE06": 35, "DD-r²SCAN": 36, "HISS": 37, "r²SCAN": 34}, "Huang_Rhys_factor": {"HSE06": 19.0, "DD-r²SCAN": 20.0, "HISS": 21.0, "r²SCAN": 17.0}}], "electron_capture": {"reaction": "C_O(0) + e⁻ → C_O(-1)", "centre": "neutral", "energy_released_eV": {"HSE06": 0.76, "DD-r²SCAN": 1.41, "HISS": 1.29, "r²SCAN": 0.58}, "barrier_on_the_curves_eV": {"HSE06": 0.0, "DD-r²SCAN": 0.09, "HISS": 0.04, "r²SCAN": 0.01}, "Marcus's_barrier_eV": {"HSE06": 0.0, "DD-r²SCAN": 0.09, "HISS": 0.04, "r²SCAN": 0.01}, "emitted_light_eV": {"DD-r²SCAN": 0.54, "HISS": 0.38}, "absorbed_light_that_frees_the_carrier_eV": {"HSE06": 1.58, "DD-r²SCAN": 2.26, "HISS": 2.19, "r²SCAN": 1.3}, "doubts_on_the_cross_section": "The coupling along the line is very weak, as it is where symmetry forbids it, so other vibrations, or a band just past the edge, may carry the capture.", "direct_multiphonon_cross_section_at_300_K_cm²": {"HSE06": 2.4e-19, "DD-r²SCAN": 3.7e-20, "HISS": 1.1e-19, "r²SCAN": 1.7e-19}, "its_range_among_the_hybrids_in_decades": 0.8, "in_HSE06": {"coupling_eV_per_u½Å": 0.0003, "coupling_taken_at": "C_O(-1)", "Sommerfeld_factor_at_300_K": 1.0, "coefficient_at_300_K_cm³_per_s": 6e-12, "cross_section_cm²": {"150 K": 4e-19, "450 K": 1.7e-19}, "its_activation_energy_near_300_K_eV": -0.02}}, "hole_capture": {"reaction": "C_O(-1) + h⁺ → C_O(0)", "centre": "attractive", "energy_released_eV": {"HSE06": 2.1, "DD-r²SCAN": 2.58, "HISS": 2.76, "r²SCAN": 1.2}, "barrier_on_the_curves_eV": {"r²SCAN": 0.09}, "Marcus's_barrier_eV": {"HSE06": 0.5, "DD-r²SCAN": 0.86, "HISS": 0.95, "r²SCAN": 0.08}, "emitted_light_eV": {"HSE06": 1.29, "DD-r²SCAN": 1.73, "HISS": 1.86, "r²SCAN": 0.48}, "its_width_at_0_K_eV": {"HSE06": 0.47, "DD-r²SCAN": 0.48, "HISS": 0.5}, "absorbed_light_that_frees_the_carrier_eV": {"DD-r²SCAN": 3.45, "HISS": 3.67}, "doubts_on_the_cross_section": "An attractive centre often captures much faster through its hydrogen-like states.", "direct_multiphonon_cross_section_at_300_K_cm²": {"HSE06": 1.5e-18, "DD-r²SCAN": 1.4e-21, "HISS": 2.8e-22, "r²SCAN": 1.4e-14}, "its_range_among_the_hybrids_in_decades": 3.7, "in_HSE06": {"coupling_eV_per_u½Å": 0.025, "coupling_taken_at": "C_O(0)", "Sommerfeld_factor_at_300_K": 17.0, "coefficient_at_300_K_cm³_per_s": 1.4e-11, "cross_section_cm²": {"150 K": 5.3e-19, "450 K": 5.9e-18}, "its_activation_energy_near_300_K_eV": 0.07}}, "agreement_between_methods": {"the_level_lies": {"in the gap's upper half": "HSE06, DD-r²SCAN, HISS and r²SCAN"}, "the_lower_barrier_on_the_curves_is": {"the electron's": "HSE06, DD-r²SCAN, HISS and r²SCAN"}, "the_electron's_capture_is": {"not inverted": "HSE06 and r²SCAN", "inverted": "DD-r²SCAN and HISS"}, "the_hole's_capture_is": {"inverted": "HSE06, DD-r²SCAN, HISS and r²SCAN"}, "range_of_λ_among_the_hybrids_as_percent_of_its_mean": 10}, "atoms_in_HSE06": {"orbital_that_takes_the_carrier": "By Löwdin's projections at x = 0.5 and one k-point, which can make like atoms differ, it has 81% on C1 (mostly p), and 1% on the half of the atoms that is furthest from the defect.", "bonds_and_near_distances_that_change_most_Å_from_0_to_-1": ["Sn1–C1 2.139 → 2.062", "Sn3–C1 2.157 → 2.081", "Sn2–C1 2.157 → 2.081", "Sn1–O1 2.001 → 2.042", "Sn3–O3 2.027 → 2.062", "O2–Sn2 2.027 → 2.061"], "columns": "atom | place at x = 0, in Å from the defect's middle | move to x = 1, in Å | moments at x = 0 and 1, in μB | Bader charges likewise", "nearest_atoms": ["C1 | 0.00 0.00 0.00 | 0.01 0.01 0.00 | 0.00 0.71 | -0.85 -1.22", "Sn1 | -1.51 -1.51 0.00 | 0.06 0.06 0.00 | 0.00 0.06 | 2.50 2.44", "Sn2 | 0.99 0.99 1.64 | -0.04 -0.04 -0.04 | 0.00 0.05 | 2.49 2.43", "Sn3 | 0.99 0.99 -1.64 | -0.04 -0.04 0.04 | 0.00 0.05 | 2.49 2.43", "O1 | -2.93 -2.92 0.00 | 0.04 0.03 0.00 | 0.00 0.00 | -1.31 -1.31", "O2 | 1.88 1.89 3.22 | -0.01 -0.02 -0.02 | 0.00 0.00 | -1.31 -1.31", "O3 | 1.89 1.89 -3.22 | -0.01 -0.02 0.02 | 0.00 0.00 | -1.31 -1.31"]}, "curves_in_HSE06": {"columns": "x | Q in u½Å | the cell's energy in eV above its own minimum, of C_O(0) | of C_O(-1). Brackets mark a point that the curve leaves out, as one charge's electrons are changing their state there or before it, and a dash one that wasn't obtained.", "points": ["-2.33 | -4.60 | 2.579 | 4.524", "-1.68 | -3.32 | 1.388 | 3.292", "-1.09 | -2.14 | 0.592 | 2.191", "-0.52 | -1.02 | 0.136 | 1.214", "0.00 | 0.00 | 0.000 | 0.546", "0.25 | 0.49 | 0.033 | 0.311", "0.50 | 0.99 | 0.132 | 0.140", "0.75 | 1.48 | 0.299 | 0.036", "1.00 | 1.97 | 0.534 | 0.000", "1.50 | 2.96 | 1.208 | 0.146", "2.00 | 3.96 | 2.176 | 0.608", "2.51 | 4.96 | 3.416 | 1.408", "3.04 | 6.00 | (4.936) | 2.608"]}, "host_crystal": {"primitive_cell_Å": ["0.0000 0.0000 3.2007", "4.7596 0.0000 0.0000", "0.0000 4.7596 0.0000"], "supercell_matrix": [[-2, 2, -1], [2, -1, -2], [-2, -2, 1]], "nearest_image_Å": 12.4, "means_over_directions_in_r²SCAN": {"optical_permittivity": 4.12, "static_permittivity": 11.2, "mean_longitudinal_optical_phonon_meV": 79}, "masses_of_one_band_and_valley_in_HSE06": {"electron": {"density_of_states": 0.23, "harmonic_mean": 0.23}, "hole": {"density_of_states": 1.4, "harmonic_mean": 1.4}}}, "notes_on_the_results": {"notes_with_values_in_HSE06_unless_they_name_another_method": ["C_O(0) is never the lowest charge (a negative U), by at least 0.42 eV: +2 and -1 are equal at 2.52 eV from the valence band's edge.", "At its own structure C_O(0) has a lower electronic state than the one whose values are given: by 0.02 eV in HSE06 (net spin 0 μB), 0.11 eV in DD-r²SCAN (net spin 0 μB), 0.03 eV in HISS (net spin 0 μB) and 0.09 eV in r²SCAN (net spin 0 μB).", "At the other charge's structure C_O(0) has a lower electronic state than the one whose values are given: by 0.10 eV in DD-r²SCAN (net spin 0 μB) and 0.07 eV in r²SCAN (net spin 0 μB)."]}, "run_times": ["HSE06 relaxation and search for lower electronic states in our DFT code, 3 runs (120 atoms): 18 to 191 s each on one H100.", "HSE06 in our DFT code: both charges' relaxations, the points of both curves, and the searches for lower electronic states (120 atoms): 333 s on one H100.", "HSE06 relaxation of the perfect supercell, and band edges in the primitive cell, in our DFT code (120 atoms): 16 s on one H200.", "HSE06 electron–phonon couplings with the band edges in our DFT code (120 atoms): 108 s on one H100.", "DD-r²SCAN in our DFT code: both charges' relaxations, the points of both curves, and the searches for lower electronic states (120 atoms): 348 s on one H100.", "DD-r²SCAN relaxation of the perfect supercell, and band edges in the primitive cell, in our DFT code (120 atoms): 12 s on one H200.", "HISS in our DFT code: both charges' relaxations, the points of both curves, and the searches for lower electronic states (120 atoms): 503 s on one H100.", "HISS relaxation of the perfect supercell, and band edges in the primitive cell, in our DFT code (120 atoms): 22 s on one H200.", "r²SCAN in our DFT code: both charges' relaxations, the points of both curves, and the searches for lower electronic states (120 atoms): 1,343 s on 32 vCPUs (AMD EPYC 9755).", "r²SCAN relaxation of the perfect supercell, and band edges in the primitive cell, in our DFT code (120 atoms): 14 s on 32 vCPUs (Intel Xeon)."]}